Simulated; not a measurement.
{"formula": "NiSnTeO6", "space_group": "P-31c", "property": "band gap and magnetic moments under pressure", "method": {"name": "r²SCAN+U (U = 2.4 eV on Ni), from cells of slightly less and more volume with the shape and atoms relaxed, at 0 K", "program": "dft", "known_error": "In our tests of r²SCAN on nine mostly stiff crystals without moments, the gap's dE/d ln V was on average 1.0 eV from the measured one and its dE/dP 7 meV per GPa, though a soft crystal's error per GPa can be many times that, and those tests say nothing of a magnet's slopes."}, "notes": ["The slopes leave out spin–orbit coupling, which can change them.", "The remaining notes are on the crystal's structure and ground state.", "In our tests on oxides of divalent Mn or Ni, the gap in r²SCAN with a U was mostly too narrow, by up to 1.8 eV.", "r²SCAN+U can choose the wrong magnetic order, or give one to a crystal that really has none."], "values": {"gap_slope_with_pressure_meV_per_GPa": 36.3, "gap_slope_with_log_volume_eV": -7.1, "least_direct_gap_slope_with_log_volume_eV": -7.1, "log_moment_slope_with_log_volume": -0.03, "hydrostatic_bulk_modulus_GPa": 196}, "structure": {"cell": {"a": 5.073, "c": 8.894}, "sites": [["Ni", "2c", "1/3", "2/3", 0.25], ["Sn", "2b", 0, 0, 0], ["Te", "2d", "2/3", "1/3", 0.25], ["O", "12i", 0.0173, 0.3512, 0.6296]], "relaxed_in": "r²SCAN+U (U = 2.4 eV on Ni)", "starting_structure": "a calculated one from the Alexandria database"}, "ground_state": {"method": "r²SCAN+U", "program": "dft", "energy_above_hull_meV_per_atom": 40, "band_gap_eV": 1.39, "band_gap_with_spin_orbit_eV": 1.38, "magnetic_order": "antiferromagnetic"}, "notes_on_the_results": {"notes": ["With 2% less and more volume (steps of 0.02 in ln V), and the shape and atoms relaxed, in the same magnetic order, the pressure changes by +4.09 and −3.73 GPa, which is a bulk modulus of 196 GPa. Each 1% of volume changes a by 0.28% and c by 0.44%.", "The r²SCAN+U gap changes by +141 meV when squeezed and by −142 meV when stretched, so dE/d ln V is −7.10 eV and dE/dP is 36.3 meV per GPa.", "The gap stays direct, so the least direct gap has nearly the same slope.", "The integral of the spin density's size, which is 0.23 μB per atom, changes by +0.06% when squeezed and by −0.06% when stretched, so d ln m/d ln V is −0.03.", "The remaining notes are on the crystal's structure and ground state.", "The crystal lies 40 meV per atom above another structure of this formula, one built by analogy with a form of NiPtTeO₆, in space group P4_2nm."]}, "run_times": {"this_property": ["r²SCAN+U relaxation in a fixed cell, 5 runs (18 atoms, 320 k-points, spin-polarised): from 20 s (1 step) to 48 s (4 steps) on 16 vCPUs (AMD EPYC), summing to 2.6 min.", "r²SCAN+U single point with band energies, 3 runs (18 atoms, 320 k-points, bands at 24 k-points, spin-polarised): 22 to 38 s each on 16 vCPUs, summing to 92 s.", "Together these used 67 vCPU-minutes."]}}